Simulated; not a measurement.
{"formula": "Li2B6O9F2", "space_group": "Cc", "property": "point defect", "of": {"defect": "Be on B's site", "site": ["B", "4a", 0.039, 0.3683, 0.6027]}, "method": {"name": "HSE06 supercell at one k-point, with the atoms held where r²SCAN left them after a search in PBEsol, and corrected for its size", "program": "VASP 6.6.1, with our DFT code for the band gap and the permittivities, and pydefect 0.10.1 for the correction", "known_error": "Only two deep acceptors' levels were checked, which were 0.06 and 0.13 eV deeper than measured; it binds localised holes less deeply than our study in r²SCAN, by up to 2 eV in the widest gaps."}, "notes": ["Only the nearest neighbours are listed, so longer bonds may be left out.", "The remaining notes are on the crystal's structure and ground state.", "The gap in r²SCAN is typically 20 to 30% too narrow, by our tests."], "caution": "Some of these results are doubtful; see the notes after them.", "structure": {"cell": {"a": 4.817, "b": 16.19, "c": 10.027, "beta": 91.91}, "sites": [["Li", "4a", 0, 0.036, 0], ["Li", "4a", 0.0807, 0.2545, 0.17], ["B", "4a", -0.007, 0.0951, 0.707], ["B", "4a", 0.039, 0.3683, 0.6027], ["B", "4a", 0.2295, 0.2573, 0.4608], ["B", "4a", 0.245, 0.4663, 0.765], ["B", "4a", 0.3429, 0.1634, 0.8754], ["B", "4a", 0.4835, 0.148, 0.3419], ["O", "4a", 0.0235, 0.269, 0.3651], ["O", "4a", 0.1549, 0.4178, 0.868], ["O", "4a", 0.1813, 0.153, 0.7664], ["O", "4a", 0.192, 0.4442, 0.6355], ["O", "4a", 0.2514, 0.3057, 0.5701], ["O", "4a", 0.342, 0.1174, 0.9892], ["O", "4a", 0.3822, 0.1636, 0.2157], ["O", "4a", 0.3951, 0.4656, 0.3027], ["O", "4a", 0.4248, 0.1974, 0.4483], ["F", "4a", 0.1241, 0.054, 0.6004], ["F", "4a", 0.2654, 0.3597, 0.1516]], "relaxed_in": "r²SCAN", "starting_structure": "a calculated one from the Materials Project"}, "values": {"host_band_gap_eV": 8.12, "stable_charges": [0, -1], "further_charges_may_be_stable": true, "transition_levels": [{"charges": "0/-1", "above_valence_band_eV": 1.81, "below_conduction_band_eV": 6.31}]}, "ground_state": {"method": "r²SCAN", "program": "our DFT code", "energy_above_hull_meV_per_atom": 0, "magnetic_order": "none"}, "notes_on_the_results": {"notes": ["Charges from +1 to −1 were calculated, in a supercell of 114 atoms whose images lie 10.9 Å apart. There, at one mean-value k-point, away from Γ, VASP relaxed eleven defect structures with PBEsol, and then, with r²SCAN, the best at each charge that the defect held. A relaxation stops, often at its first step in the second functional, once it is predicted to gain under 4 meV more in the first or 8 meV in the second, and that gain is counted. One that runs out of steps may have up to 50 meV left. The size correction (after Kumagai and Oba) uses a static permittivity of 4.5 to 4.9 by axis. Of three sites it is on the one that is lowest at a charge of −1, by 0.16 and 0.34 eV in PBEsol. Its other charges were started only there, and on another site its levels may differ. Of the six sites that B has, only three were calculated.", "VASP then ran HSE06 on two of the defect's structures and on the perfect cell, with the atoms held. Those are the states that were stable in r²SCAN or might become so, and the hybrid hasn't tested any other charge. The valence-band top is the perfect cell's highest level, moved by r²SCAN's step from its k-point to the true top, and the gap of 8.1 eV is HSE06's by our DFT code.", "As the Fermi level rises through the gap, the defect's charge goes from 0 to −1. (0/−1) lies 1.81 eV above the valence-band top and 6.31 eV below the conduction-band bottom. No positive state was found to be stable in the gap (but no starting structure put a second hole into the first one's distortion).", "Counting from the valence-band top, the study from r²SCAN's energies, in the same gap, has (0/−1) at 3.09 eV. That study's energy at a charge of 0 isn't plain r²SCAN's, whose self-interaction tends to spread a carrier. The trapped hole's energy is taken from its orbital, as calculated in the same structure without that carrier.", "At a charge of −1, it has 4 O at 1.60 to 1.64 Å, where B had 4 O at 1.47 Å. At a charge of 0, with one unpaired electron and 90% of the atoms' spin on two O, it has 4 O at 1.55 to 1.62 Å, where B had 4 O at 1.47 Å, and one Li atom has moved 0.7 Å away from the defect's site.", "With self-interaction taken out, the study in r²SCAN traps a hole 3.09 eV from the valence-band top, at a charge of 0. Methods can differ by half an eV or more on such a carrier, even on one structure.", "HSE06 often makes so wide a gap too narrow, by a few tenths of an eV or, in the widest, by over 2 eV, so levels may lie further from one edge or both than is given, and one just inside the true gap may be missed."]}, "run_times": {"this_property": ["Our DFT code, r²SCAN single point (38 atoms, 30 k-points): 26 s on 4 vCPUs (Intel Xeon).", "Our DFT code, HSE06 single point with band energies (38 atoms, 20 k-points, bands at 1 k-point): 94 s on 16 vCPUs (AMD EPYC).", "Our DFT code, r²SCAN single point with band energies (38 atoms, 48 k-points, bands at 4 k-points): 9 s on 16 vCPUs (AMD EPYC).", "Our DFT code, r²SCAN DFPT Γ-point phonons, permittivity and Born charges with their ground state (38 atoms, 30 k-points, further k-points of its own for the field's response): 99 s on 16 vCPUs (AMD EPYC).", "pydefect, finite-size charge corrections, 21 runs: 2 to 4 s each on 4 vCPUs, summing to 58 s.", "Its runs, timed or not, include those on the perfect crystal, and the semilocal search for the defect's structures."]}}